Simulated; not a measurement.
{"formula": "LaRhO3", "space_group": "Pnma", "property": "relaxed structure and ground state", "method": {"name": "optB88-vdW", "program": "VASP 6.6.1", "in_general": "The crystal is relaxed with density functional theory in VASP, a plane-wave PAW code, using optB88-vdW, a nonlocal van der Waals functional, with spin. DFT starts from a learned potential's guess (PET-MAD or PET-OMat) where that lies near the starting structure, and from the starting structure too where the guess goes far. A few collinear magnetic orders are tried wherever a moment survives, and the relaxation keeps the starting symmetry unless such an order lowers it. All this is at 0 K, for perfectly ordered crystals, without zero-point energy, spin–orbit coupling or a Hubbard U. VASP gives the energies, forces and stresses, and our own optimiser moves the atoms and the cell, with the stress corrected for the finite cutoff."}, "structure": {"cell": {"a": 5.832, "b": 7.919, "c": 5.507}, "sites": [["La", "4c", 0.067, 0.25, 0.4815], ["Rh", "4a", 0, 0, 0], ["O", "4c", 0.4713, 0.25, 0.6019], ["O", "8d", 0.1992, 0.5512, 0.6913]], "relaxed_in": "optB88-vdW", "starting_structure": "a measured one from the Crystallography Open Database", "before_relaxation": {"space_group": "Pnma", "cell": {"a": 5.7, "b": 7.897, "c": 5.524}, "sites": [["La", "4c", 0.057, 0.25, 0.486], ["Rh", "4a", 0, 0, 0], ["O", "4c", 0.4796, 0.25, 0.5918], ["O", "8d", 0.2022, 0.5475, 0.697]]}}, "values": {"volume_Å3_per_atom": 12.72, "density_g_per_cm3": 7.57, "formation_energy_eV_per_atom": -2.404, "band_gap_eV": 0.59, "least_direct_gap_eV": 0.59, "magnetic_order": "none"}, "measured": ["Measured at 294 K: a = 5.700 Å, b = 7.897 Å and c = 5.524 Å (Macquart et al., Crystal Growth & Design, 2006; COD 4511446). The relaxed volume is 2.3% larger. In the measured cell, the relaxed fractional coordinates put every atom within 0.08 Å of its measured place."], "notes_on_the_results": {"notes": ["Relaxed LaRhO₃: space group Pnma, 20 atoms in the primitive cell, 12.72 Å³ per atom, 7.57 g/cm³", "Neighbours: La has 8 O at 2.36 to 2.76 Å [1 more O at 3.26 Å]. Rh has 6 O (2 at 2.06, 2 at 2.09 and 2 at 2.10 Å) [RhO₆ octahedron]. O1 has 2 Rh at 2.06 Å (147° apart) and 2 La at 2.36 and 2.45 Å. O2 has 2 Rh at 2.09 and 2.10 Å (147° apart) and 3 La (1 at 2.41, 1 at 2.63 and 1 at 2.76 Å). The shortest La–Rh distance is 3.21 Å, La–La 3.87 Å and Rh–Rh 3.96 Å.", "Formation energy: −2.404 eV per atom, from double hcp La (space group P6_3/mmc), fcc Rh (space group Fm-3m) and O₂ molecules.", "Magnetism: no moments survive from a start with parallel spins.", "Band gap (optB88-vdW): 0.59 eV, direct, at Γ. The conduction bands are as low at a point near k = (0, 0.24, 0), to within 0.01 eV. Here k is in the reciprocal axes of the conventional cell."]}, "run_times": {"this_calculation": ["VASP, optB88-vdW single point, 3 runs (20 atoms): from 79 s (24 k-points, spin-polarised, light settings) to 3.4 min (128 k-points) on 32 vCPUs, summing to 7.0 min.", "The learned potential PET-OMat, finite-difference Hessian to precondition DFT's relaxation (20 atoms): 15 s on 4 vCPUs (AMD EPYC).", "VASP, optB88-vdW relaxation (20 atoms, 36 k-points, 4 steps): 4.1 min on 32 vCPUs (AMD EPYC).", "VASP, optB88-vdW single point with band energies (20 atoms, 90 k-points, bands at 126 k-points): 9.9 min on 32 vCPUs (AMD EPYC).", "Together these used 11 vCPU-hours."]}}